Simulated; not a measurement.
{"formula": "Mn2ScTaO6", "space_group": "P2_1/c", "property": "magnetic ground state among collinear orders", "method": {"name": "r²SCAN+U (U = 1.7 eV on Mn)", "program": "dft", "known_error": "On oxides and halides with a U in our tests, it told rightly whether a magnet has a net moment or is an antiferromagnet in 158 of 184, missed measured ordered moments by 0.3 μB on average, and gave an order to 10 of 11 that really have none. Its competing phases and elements may have used any of our builds. Put on one zero, their energies agreed within 0.13 meV per atom in nine of ten, but about one magnetic run in fifty ended in another state."}, "notes": ["The moments are spins alone, and a site's is that within a sphere whose radius is about 0.4 of its atom's shortest bond.", "The values with spin–orbit coupling rest on a further run, with no atom moved and the spins started along c. All the others leave it out.", "In our tests on oxides of divalent Mn or Ni, the gap in r²SCAN with a U was mostly too narrow, by up to 1.8 eV."], "caution": "Some of these results are doubtful; see the notes after them.", "values": {"magnetic_order": "antiferromagnetic", "kind_of_order_is_decided_in_this_method": true, "net_moment_μB_per_formula_unit": 0.0, "site_moments_μB": {"Mn": [4.19, -4.19]}, "with_spin_orbit": {"sizes_of_spin_moments_μB": {"Mn": 4.19}}, "without_it_on_the_same_k_points": {"sizes_of_spin_moments_μB": {"Mn": 4.19}}, "list_of_orders": [{"order": "the ground state's order (spins opposed in all of the Mn–Mn pairs at 3.76 Å, all of the bridged Mn–Mn pairs at 3.87 Å and none of the other Mn–Mn pairs at 3.88 Å)", "energy_meV_per_magnetic_atom": -14.6}, {"order": "spins opposed in half of the Mn–Mn pairs at 3.76 Å, half of the bridged Mn–Mn pairs at 3.87 Å and all of the other Mn–Mn pairs at 3.88 Å", "energy_meV_per_magnetic_atom": -13.8}, {"order": "spins opposed in none of the Mn–Mn pairs at 3.76 Å, all of the bridged Mn–Mn pairs at 3.87 Å and none of the other Mn–Mn pairs at 3.88 Å", "energy_meV_per_magnetic_atom": -13.5}, {"order": "parallel spins", "energy_meV_per_magnetic_atom": 0}]}, "structure": {"cell": {"a": 5.305, "b": 5.488, "c": 9.391, "beta": 124.33}, "sites": [["Mn", "4e", 0.2554, 0.0458, 0.7479], ["Sc", "2a", 0, 0, 0], ["Ta", "2d", 0.5, 0, 0.5], ["O", "4e", 0.1371, 0.0607, 0.2582], ["O", "4e", 0.2489, 0.6792, 0.0603], ["O", "4e", 0.3965, 0.1937, 0.069]], "relaxed_in": "r²SCAN+U (U = 1.7 eV on Mn)", "starting_structure": "a calculated one from the Alexandria database"}, "ground_state": {"method": "r²SCAN+U", "program": "dft", "energy_above_hull_meV_per_atom": 25}, "notes_on_the_results": {"notes": ["By their coarse meshes of k-points, the list's energies can be several meV off.", "Another structure of this formula, one from our own calculations in space group R3, lies 23 meV per atom below the crystal.", "Spins are opposed in all of the Mn–Mn pairs at 3.76 Å and in 2/3 at 3.87 Å. The spins form alternating (010) layers, 2.7 Å apart.", "This is the lowest state found from 13 collinear starts. The list's distances and energies, per Mn, are from rougher runs with fewer k-points, on the structure relaxed from parallel spins. With the full k-points, and relaxed only where that promised a gain, this state lies 14.6 meV per Mn below parallel spins. Relaxing this order promised next to no gain, so its structure is the one to which the parallel start relaxed. The list leaves out further states, from −12.6 up."]}}